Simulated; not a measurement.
{"formula": "K3Ac3PaS8", "space_group": "R-3m", "property": "electric field gradients and quadrupole couplings", "method": {"name": "r²SCAN+rVV10", "program": "dft", "known_error": "In our tests on 74 crystals, none a known magnet or with a U, 83 quadrupole couplings lay typically 10% from the measured ones, but small ones can be far off, and in four salts with nearly degenerate d orbitals Fe's Mössbauer splittings were mostly 1.6 to 3 times too large."}, "notes": ["The gradients are for atoms at rest. Vzz is the tensor's principal value of largest size. A coupling is the size of eQVzz/h, for the isotope's tabulated quadrupole moment Q (Stone, IAEA, INDC(NDS)-0833, 2021). A site's number counts its element's sites in the structure's order.", "Spin–orbit coupling is left out, which can move the gradients at and beside Pa. In our tests it moved some heavy elements' by next to nothing, and Bi's in Bi₂Se₃ by over half.", "We haven't compared a gradient at Ac with measurement, so the known error doesn't cover it.", "The gradients are those of the magnetic state, whose order, uneven filling of the orbitals or slight distortion can give a site a gradient or an asymmetry that the structure's symmetry forbids. Where it makes a site's atoms differ, the largest is given. An NQR line leaves out the hyperfine field of that order, which would split it.", "The remaining notes are on the crystal's structure and ground state.", "Few compounds of Pa have been made, so a missing competing phase is likelier than usual.", "A partly filled 5f shell has several states in r²SCAN, and a calculation can end in one that is up to 0.1 eV per atom above the lowest, with another gap and another ranking of the magnetic orders.", "r²SCAN puts the filled 5f levels of protactinium too high and the empty ones too low, so the real gap may be much wider than r²SCAN's.", "With spin–orbit coupling a gap in r²SCAN+rVV10 is usually too narrow, so it needn't be nearer the real one than the gap without.", "r²SCAN+rVV10 can choose the wrong magnetic order, or give one to a crystal that really has none."], "caution": "The crystal's structure or ground state is in some doubt; see the notes after the results.", "values": {"sites": {"K": {"Vzz_1e21_V_per_m2": -1.0, "asymmetry": 0.43, "Vzz_axis": "at 43° to its shortest bond (to S)", "isotope": "39K", "quadrupole_coupling_size_MHz": 1.45, "highest_NQR_line_MHz": 0.75}, "Ac": {"Vzz_1e21_V_per_m2": 20.1, "asymmetry": 0.32}, "Pa": {"Vzz_1e21_V_per_m2": null}, "S1": {"Vzz_1e21_V_per_m2": 0.96, "asymmetry": 0.0, "isotope": "33S", "quadrupole_coupling_size_MHz": 1.61, "highest_NQR_line_MHz": 0.806}, "S2": {"Vzz_1e21_V_per_m2": 0.48, "asymmetry": 0.12, "isotope": "33S", "quadrupole_coupling_size_MHz": 0.8, "highest_NQR_line_MHz": 0.401}}}, "structure": {"cell": {"a": 8.699, "c": 21.904}, "sites": [["K", "9d", 0.5, 0, 0.5], ["Ac", "9e", 0.5, 0, 0], ["Pa", "3a", 0, 0, 0], ["S", "6c", 0, 0, 0.2605], ["S", "18h", 0.1546, 0.8454, 0.068]], "relaxed_in": "r²SCAN+rVV10", "starting_structure": "a calculated one from the Alexandria database"}, "ground_state": {"method": "r²SCAN+rVV10", "program": "dft", "energy_above_hull_meV_per_atom": 50, "magnetic_order": "ferromagnetic", "kind_of_order_is_decided_in_this_method": false}, "notes_on_the_results": {"notes": ["In 10²¹ V/m², Vzz comes out as +14.0 (asymmetry 0.00) at Pa. That isn't given as a value, since the f shell may be partly filled, and this calculation can't be relied on for which of its orbitals are filled.", "The remaining notes are on the crystal's structure and ground state.", "The ground state's moments on protactinium are the spins alone, without the orbital moments that spin–orbit coupling brings. The real moments on protactinium, and their order, may be quite different, or they may vanish.", "The magnetic order is undecided, since the lowest states are too close to rank with confidence. The spins lie 8.7 Å or more apart and hardly couple, so they would be paramagnetic at all but the lowest temperatures.", "The gap depends on the order: in r²SCAN+rVV10 and on the same k-points, another state, with opposed spins and no net moment, has a gap that is 0.06 eV wider."]}, "run_times": {"this_property": ["r²SCAN+rVV10 single point with electric field gradients (15 atoms, 108 k-points, spin-polarised): 43 s on 16 vCPUs (Intel Xeon)."]}}